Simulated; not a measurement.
{"formula": "BaClF", "space_group": "P4/nmm", "property": "a first look at the mean thermal expansion and, from orthorhombic up, each axis's", "method": {"name": "quasi-harmonic phonons in a learned potential, starting from the crystal as relaxed in r²SCAN", "program": "the learned potential PET-OMAD", "settings": {"potential": "PET-OMAD"}, "run_in": "PET-OMAD", "by_quantity": ["Grüneisen parameter: PET-OMAD, quasi-harmonic to first order, on a structure that the potential relaxed and DFT didn't, at 300 K", "heat capacity: PET-OMAD, quasi-harmonic to first order, at constant pressure, on a structure that the potential relaxed and DFT didn't, at 300 K", "linear thermal expansion: PET-OMAD, quasi-harmonic to first order, on a structure that the potential relaxed and DFT didn't, at 300 K; a mean over directions"], "in_general": "The potential, not DFT, relaxes the crystal, whose phonons are calculated with it pulled and pushed. Grüneisen's relation gives the expansion, at the volume of 0 K. A potential's phonons can change erratically with strain. Which axis expands most is often wrong. The potential gives the forces and stresses. Our own scripts relax the crystal and take its compliance and force constants by finite differences, phonopy interpolates those, and the scripts sum over the modes.", "caveats": ["In our test PET-OMAD ranked the axes rightly for only 11 of 22 crystals. It leaves out electrons, spins, defects, melting and other changes of phase, and any anharmonicity beyond the modes' shift with strain.", "This first-order formula was chosen here over the full quasi-harmonic one because it matched measured expansions better, and this crystal may have been among those compared."]}, "caution": "Some of these results are doubtful; see the notes after them.", "values": {"mean_linear_thermal_expansion_at_300_K_by_a_learned_potential_in_10⁻⁶/K": 21.8, "mean_linear_thermal_expansion_from_300_to_1000_K_by_a_learned_potential_in_10⁻⁶/K": null, "mean_Grüneisen_parameter_at_300_K_by_a_learned_potential": 1.76, "thermal_pressure_coefficient_at_300_K_by_a_learned_potential_in_MPa/K": 3.03, "Reuss_bulk_modulus_at_300_K_by_a_learned_potential_in_GPa": null, "heat_capacity_at_constant_pressure_at_300_K_by_a_learned_potential_in_J/(K·mol_of_atoms)": 24.6, "thermal_expansion_along_a_at_300_K_by_a_learned_potential_in_10⁻⁶/K": 26.8, "thermal_expansion_along_b_at_300_K_by_a_learned_potential_in_10⁻⁶/K": 26.8, "thermal_expansion_along_c_at_300_K_by_a_learned_potential_in_10⁻⁶/K": 11.7}, "structure": {"origin_choice": 2, "cell": {"a": 4.405, "c": 7.242}, "sites": [["Ba", "2c", 0.25, 0.25, 0.2039], ["Cl", "2c", 0.25, 0.25, 0.6495], ["F", "2a", 0.75, 0.25, 0]], "relaxed_in": "r²SCAN", "starting_structure": "a measured one from the Crystallography Open Database"}, "notes_on_the_results": {"notes": ["Thermal expansion, quasi-harmonic to first order, in the learned potential PET-OMAD, which learned PBEsol. The potential itself relaxed the crystal, to 22.69 Å³ per atom, and every value here is for that structure, which DFT didn't relax. The phonons are on a dense mesh, with the crystal pulled and pushed a little. The axes are those of its cell in P4/nmm, with a = 4.36 and c = 7.17 Å. The values along them are very unsure: the length of our pulls alone can part two equivalent directions by 10 × 10⁻⁶/K, as it did when hcp Zr was treated as orthorhombic. In our test PET-OMAD ranked the axes rightly for only 11 of 22 crystals. It leaves out electrons, spins, defects, melting and other changes of phase, and any anharmonicity beyond the modes' shift with strain.", "At 300 K the mean linear coefficient is 21.8 × 10⁻⁶/K: 26.8 across c and 11.7 along c. The mean coefficient is 15.8 at 100 K, 20.6 at 200 K, 22.3 at 400 K and 22.5 at 500 K. By 700 K its length along an axis has changed by over 1.7%, beyond which this first-order theory isn't trusted. At face value, and if the crystal stays solid, it gives an average of 22.5 from 300 to 1000 K, which isn't counted as a result. The modes and the stiffness are kept as at 0 K, so a real crystal's coefficient usually rises further when hot.", "At 300 K the coefficient is the mean Grüneisen parameter, 1.76, times the heat capacity, 1.72 J/(K cm³), over three times the bulk modulus, 46.3 GPa by Reuss's bound, all at the volume that zero-point motion gives at 0 K. The first two multiply to the thermal pressure coefficient, by which the pressure rises at fixed volume: 3.03 MPa/K.", "The lowest third of the modes, at 80 cm⁻¹ on average and with 69% of their kinetic energy on Ba, have a Grüneisen parameter of 1.42, and add 6.1 × 10⁻⁶/K to the mean coefficient. For the middle third (133 cm⁻¹, 69% on Cl) those are 2.32 and 9.7, and for the highest (231 cm⁻¹, 92% on F) 1.53 and 6.0.", "If the cell were held, the thermal pressure would grow by 3.16 across c and 2.78 along c, in MPa/K. The compliances that turn that into strain, at the volume of 0 K, are S₁₁ + S₁₂ = 17.7, S₁₃ = −10.4 and S₃₃ = 27.9 per TPa.", "Zero-point motion changes the static crystal's volume by +0.75%, and warming to 300 K by a further +1.44%. The bulk modulus, 44.7 GPa in the static crystal, rises with that, where a crystal's usually falls. So the 49.3 GPa that it comes to when warm isn't counted as a result, and the coefficients, which are divided by it, are less sure. The heat capacity at 300 K is 23.7 J/(K·mol of atoms) at constant volume, and 24.6 at constant pressure."], "on_the_method": {"caveats": ["The phonons are on a dense mesh, with the crystal pulled and pushed a little. The axes are those of its cell in P4/nmm, with a = 4.36 and c = 7.17 Å. The values along them are very unsure: the length of our pulls alone can part two equivalent directions by 10 × 10⁻⁶/K, as it did when hcp Zr was treated as orthorhombic."]}}, "run_times": {"this_calculation": ["The learned potential PET-OMAD, relaxation (6 atoms): 10 s on 4 vCPUs (AMD EPYC).", "The learned potential PET-OMAD, relaxation, and quasi-harmonic phonons in supercells (6-atom unit cell): 1.8 min on 4 vCPUs (AMD EPYC).", "Together these used 7.9 vCPU-minutes."]}}